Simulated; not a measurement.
{"formula": "Hf3ZrO8", "space_group": "P-1", "property": "point defect", "of": {"defect": "Al on Zr's site"}, "method": {"name": "DD-RSH-CAM supercell at one k-point, with the atoms held where r²SCAN left them after a search in PBEsol, and corrected for its size", "program": "VASP 6.6.1, with our DFT code for the band gap and the permittivities, and pydefect 0.10.1 for the correction", "known_error": "Four deep acceptors' levels were 0.4 to 1.2 eV deeper than measured."}, "notes": ["Charges from +1 to −1 were calculated, in a supercell of 96 atoms whose images lie 10.6 Å apart. There, at one mean-value k-point, away from Γ, VASP relaxed seven defect structures with PBEsol, and then, with r²SCAN, the best at each charge that the defect held. A relaxation stops, often at its first step in the second functional, once it is predicted to gain under 4 meV more in the first or 8 meV in the second, and that gain is counted. One that runs out of steps may have up to 50 meV left. The size correction (after Kumagai and Oba) uses a static permittivity of 15 to 21 by axis.", "VASP then ran DD-RSH-CAM on four of the defect's structures and on the perfect cell, with the atoms held. Those are the states that were stable in r²SCAN or might become so, and the hybrid hasn't tested any other charge. The valence-band top is the perfect cell's highest level, moved by r²SCAN's step from its k-point to the true top, and the gap of 6.6 eV is DD-RSH-CAM's by our DFT code. These values leave out spin–orbit coupling, which hardly changes the ground state's gap. DD-RSH-CAM's share of exact exchange falls from 100% at short range to 22% at long range, which is the inverse of the crystal's electronic permittivity, and is half way between at 0.3 Å. Where a band edge is made of d levels whose shell isn't full, DD-RSH-CAM's gap can be far too wide: by 1 to 3 eV in the monoxides from MnO to NiO (Liu et al., 2020, J. Phys.: Condens. Matter 32, 015502). In our tests it is 0.7 eV too wide in TiO₂, whose shell is empty, and in LiCoO₂, whose cobalt has no moment, it is 6.5 eV where HSE06 gives 4.2.", "This Al has no valence electron left to give once the defect's charge is −1, so at +1 the further holes are on the host's atoms, some of which may have formed a new bond. Only the nearest neighbours are listed, so longer bonds may be left out.", "The remaining notes are on the crystal's structure and ground state.", "The gap in r²SCAN is typically 20 to 30% too narrow, by our tests."], "caution": "Some of these results are doubtful; see the notes after them.", "values": {"host_band_gap_eV": 6.58, "stable_charges": [1, 0, -1], "transition_levels": [{"charges": "+1/0", "above_valence_band_eV": 1.64, "below_conduction_band_eV": 4.94}, {"charges": "0/-1", "above_valence_band_eV": 1.88, "below_conduction_band_eV": 4.7}]}, "structure": {"cell": {"a": 5.124, "b": 5.304, "c": 10.385, "alpha": 89.94, "beta": 89.92, "gamma": 80.54}, "sites": [["Hf", "2i", 0.2232, 0.2082, 0.4791], ["Hf", "2i", 0.2236, 0.2084, 0.9794], ["Hf", "2i", 0.2244, 0.7089, 0.7712], ["Zr", "2i", 0.224, 0.7088, 0.2711], ["O", "2i", 0.0497, 0.9791, 0.1281], ["O", "2i", 0.0504, 0.4769, 0.1206], ["O", "2i", 0.0526, 0.9777, 0.6284], ["O", "2i", 0.0536, 0.4797, 0.6207], ["O", "2i", 0.4289, 0.3458, 0.8335], ["O", "2i", 0.4303, 0.342, 0.3333], ["O", "2i", 0.4306, 0.844, 0.4175], ["O", "2i", 0.4314, 0.8451, 0.9164]], "relaxed_in": "r²SCAN", "starting_structure": "an ordered model of a disordered alloy, made by putting other elements into a structure from the Materials Project or the Crystallography Open Database and relaxing it with the learned potential PET-OMat"}, "ground_state": {"method": "r²SCAN", "program": "our DFT code", "energy_above_hull_meV_per_atom": 0, "magnetic_order": "none"}, "notes_on_the_results": {"notes": ["As the Fermi level rises through the gap, the defect's charge goes from +1 to 0, then −1. (+1/0) lies 1.64 eV above the valence-band top and 4.94 eV below the conduction-band bottom. (0/−1) lies 1.88 eV above the valence-band top and 4.70 eV below the conduction-band bottom.", "Counting from the valence-band top, the study from r²SCAN's energies, in HSE06's gap of 5.5 eV, has (+1/0) unsettled at 0.59 eV; (0/−1) at 1.18 eV. That puts (0/−1) 4.33 eV below HSE06's conduction-band bottom. That study's energy at a charge of 0 isn't plain r²SCAN's, whose self-interaction tends to spread a carrier. The trapped hole's energy is taken from its orbital, as calculated in the same structure without that carrier.", "At a charge of −1, it has 6 O at 1.87 to 2.20 Å, where Zr had 7 O at 2.05 to 2.26 Å (of which 1 O is now 2.78 Å away). At a charge of 0, with one unpaired electron and 81% of the atoms' spin on one O, it has 6 O at 1.85 to 2.05 Å, where Zr had 7 O at 2.05 to 2.26 Å (of which 1 O is now 2.89 Å away), and lies 0.3 Å off the site. At a charge of +1, it has 6 O at 1.88 to 2.23 Å, where Zr had 7 O at 2.05 to 2.26 Å (of which 1 O is now 2.61 Å away), and lies 0.4 Å off the site, and one O atom has moved 0.8 Å off its site.", "At a charge of +1, DD-RSH-CAM leaves a force of 1.6 eV/Å, net of any in the perfect cell, on an atom, so that state might gain up to some tenths of an eV by relaxing. With self-interaction taken out, the study in r²SCAN traps a hole 1.18 eV from the valence-band top, at a charge of 0. Methods can differ by half an eV or more on such a carrier, even on one structure."]}, "run_times": {"this_property": ["Our DFT code, r²SCAN DFPT permittivity and Born charges with their ground state (24 atoms, 40 k-points, further k-points of its own for the field's response): 30 s on 16 vCPUs (AMD EPYC).", "Our DFT code, RPA@r²SCAN dielectric matrix at one q-point with its ground state (24 atoms, 4 k-points, 1,162 empty bands, 150 eV screening cutoff): 43 s on 16 vCPUs (AMD EPYC).", "Our DFT code, DD-RSH-CAM single point (24 atoms, 18 k-points): 2.0 min on 16 vCPUs (AMD EPYC).", "Our DFT code, DD-RSH-CAM's screened stand-in single point with band energies (24 atoms, 18 k-points, bands at 2 k-points): 2.7 min on 16 vCPUs (AMD EPYC).", "Our DFT code, r²SCAN single point (24 atoms, 40 k-points): 18 s on 4 vCPUs (AMD EPYC).", "Our DFT code, HSE06 single point with band energies (24 atoms, 18 k-points, bands at 2 k-points): 1.8 min on 16 vCPUs (AMD EPYC).", "Our DFT code, r²SCAN single point with band energies (24 atoms, 72 k-points, bands at 4 k-points): 12 s on 16 vCPUs (AMD EPYC).", "Our DFT code, r²SCAN DFPT Γ-point phonons, permittivity and Born charges with their ground state (24 atoms, 40 k-points, further k-points of its own for the field's response): 94 s on 16 vCPUs (AMD EPYC).", "pydefect, finite-size charge corrections, 18 runs: 2 to 4 s each on 4 vCPUs (AMD EPYC), summing to 59 s.", "Its runs, timed or not, include those on the perfect crystal, and the semilocal search for the defect's structures."]}}